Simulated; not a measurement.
{"formula": "YNi6Ga6", "space_group": "Immm", "property": "plasma frequency and Fermi velocity", "method": {"name": "r²SCAN", "program": "The DFT code and BoltzTraP2 26.3.1", "known_error": "In our tests on 28 metals, its plasma frequencies missed the measured ones by 13% in the median and were mostly too high, most of all in the magnets Fe and FeSn, at 1.7 and 2.6 times the measured."}, "notes": ["BoltzTraP2 interpolated the bands from 12189 irreducible k-points. The sums over the Fermi surface are at 300 K, without spin–orbit coupling. The plasma frequency is Drude's, unscreened. All electrons are taken to have one mean free path λ, which isn't calculated. Correlations that make electrons heavier are left out.", "These are the figures of the magnetic order that is given, and can change much with that order."], "caution": "The crystal's structure or ground state is in some doubt; see the notes after the results.", "structure": {"cell": {"a": 4.968, "b": 8.181, "c": 8.576}, "sites": [["Y", "2a", 0, 0, 0], ["Ni", "4h", 0, 0.2625, 0.5], ["Ni", "8k", 0.25, 0.25, 0.25], ["Ga", "4g", 0, 0.3436, 0], ["Ga", "4i", 0, 0, 0.3462], ["Ga", "4j", 0.5, 0, 0.1883]], "relaxed_in": "r²SCAN", "starting_structure": "a calculated one from the Open Quantum Materials Database"}, "values": {"plasma_frequency_eV": 3.64, "rms_fermi_velocity_1e5_m_per_s": 3.42, "resistivity_times_mean_free_path_1e-16_ohm_m2": 14.9, "lowest_plasma_frequency_eV": 2.65, "highest_plasma_frequency_eV": 4.94, "resistivity_times_mean_free_path_along_best_axis_1e-16_ohm_m2": 9.4, "resistivity_times_mean_free_path_along_worst_axis_1e-16_ohm_m2": 22.8, "spin_polarisation_of_current_percent": 6}, "ground_state": {"method": "r²SCAN", "program": "dft", "energy_above_hull_meV_per_atom": 8, "magnetic_order": "ferromagnetic", "kind_of_order_is_decided_in_this_method": false}, "notes_on_the_results": {"notes": ["The plasma frequency is 4.94 eV along b, 2.88 along a and 2.65 along c, with a root mean square of 3.64.", "The resistivity times λ is 9.40 × 10⁻¹⁶ Ω m² along b, 19.4 along a and 22.8 along c, with a harmonic mean of 14.9.", "The mean plasma frequency is 2.64 eV for the majority spin and 2.50 eV for the minority spin, which add in squares. In these sums the two spins have 0.33 and 0.25 states per eV and atom, with root-mean-square velocities of 3.28 and 3.60 × 10⁵ m/s. With one relaxation time, the current's spin polarisation is 6%, in favour of the majority spin.", "The remaining notes are on the crystal's structure and ground state.", "The magnetic order is undecided, since the lowest states are too close to rank with confidence. DFT often gives a metal weak moments that the real one lacks, so this one's may not be real."]}, "run_times": {"this_property": ["r²SCAN single point with band energies, 43 runs (13 atoms, 540 k-points, spin-polarised): from 32 s (bands at 89 k-points) to 91 s (bands at 530 k-points) on 16 vCPUs (AMD EPYC), summing to 48 min.", "BoltzTraP2, band interpolation and Boltzmann transport, 4 runs (13 atoms, 14 bands): from 4 s (89 irreducible k-points) to 12 s (1,408 irreducible k-points) on 4 vCPUs (AMD EPYC), summing to 28 s.", "BoltzTraP2, band interpolation and Boltzmann transport, 2 runs (13 atoms, 14 bands): 2.3 min (4,508 irreducible k-points) and 8.8 min (12,189 irreducible k-points) on 32 vCPUs.", "Together these used 19 vCPU-hours."]}}